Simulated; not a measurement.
{"formula": "TiSiO4", "space_group": "F-43m", "property": "dielectric response", "method": {"name": "r²SCAN perturbation theory, at 0 K", "program": "dft", "known_error": "In our tests against measurements, in r²SCAN, electronic permittivities under 5, in transition metals' compounds, were typically 10% off (4 crystals), and static ones under 20 were 4% off (85, mostly measured at room temperature)."}, "notes": ["The indices and the reflectance, at normal incidence, hold well below the gap and above the vibrations, and the polarisability is by Clausius and Mossotti's relation.", "Tensors have x along a and y in the plane of a and b, and a Born tensor is that of the atom at its site's listed position, with a row for each direction of the field.", "The listed frequencies are harmonic, at Γ and transverse, with each degenerate set given once, and a negative one is imaginary. Stability away from Γ wasn't calculated.", "The static permittivity is for a cell that keeps its shape, so it leaves out any part from a piezoelectric strain.", "The remaining notes are on the crystal's structure and ground state.", "In a wide-gap oxide of Ti, V, Nb, Ta, Mo or W, the gap in r²SCAN is typically 0 to 15% below the measured edge of absorption, by our tests."], "caution": "Some of these results are doubtful; see the notes after them.", "structure": {"cell": {"a": 7.89}, "sites": [["Ti", "4a", 0, 0, 0], ["Si", "4c", 0.25, 0.25, 0.25], ["O", "16e", 0.1316, 0.1316, 0.1316]], "relaxed_in": "r²SCAN", "starting_structure": "a calculated one from the Alexandria database"}, "values": {"static_permittivity": 4.7, "electronic_permittivity": 2.46, "ionic_permittivity": 2.24, "refractive_index": 1.57, "principal_refractive_indices": [1.568, 1.568, 1.568], "birefringence": 0.0, "reflectance_below_the_gap": 0.049, "electronic_polarisability_Å3_per_formula_unit": 9.6, "static_permittivity_tensor": [[4.7, 0, 0], [0, 4.7, 0], [0, 0, 4.7]], "electronic_permittivity_tensor": [[2.46, 0, 0], [0, 2.46, 0], [0, 0, 2.46]], "born_charges_e": [{"site": "Ti", "mean": 4.05}, {"site": "Si", "mean": 4.49}, {"site": "O", "mean": -2.13, "tensor": [[-2.13, -1.15, -1.15], [-1.15, -2.13, -1.15], [-1.15, -1.15, -2.13]]}], "infrared_active_frequencies_cm-1": [374, 628, 932], "permittivity_that_each_adds": [1.09, 0.0, 1.14], "other_optical_frequencies_cm-1": [-14, 330, 1094], "highest_polar_longitudinal_frequency_cm-1": 1138}, "measured": ["Measured on Ti0.5Si0.5O2 (alloy): static permittivity 23 (sol-gel film calcined at 600 C, 0.5 kHz to 13 MHz, approximate)."], "ground_state": {"method": "r²SCAN", "program": "dft", "energy_above_hull_meV_per_atom": 85, "magnetic_order": "none"}, "notes_on_the_results": {"notes": ["Of the 2.24 that the ions add to the mean permittivity, 1.14 comes from the vibration at 932 cm⁻¹ (kinetic energy 77% O and 19% Si) and 1.09 from that at 374 cm⁻¹ (69% O and 28% Ti).", "The lowest optical vibration's kinetic energy is 100% O, and the highest one's 100% O.", "The lowest frequency is too near zero to tell whether the crystal would distort, since for such a vibration a real one under 32 cm⁻¹ can't be told from an imaginary one."]}, "run_times": {"this_property": ["r²SCAN DFPT Γ-point phonons, permittivity and Born charges with their ground state (6 atoms, 4×4×4 k-mesh, further k-points of its own for the field's response): 20 s on 4 vCPUs (AMD EPYC)."]}}